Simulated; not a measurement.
{"formula": "Pb3Bi2Te6", "space_group": "R-3m", "property": "electric field gradients and quadrupole couplings", "method": {"name": "r²SCAN+rVV10", "program": "dft", "known_error": "In our tests on 74 crystals, 83 quadrupole couplings of various elements lay typically 10% from the measured ones, and within 25% four times in five, though small ones can be far off."}, "notes": ["The gradients are for atoms at rest. Vzz is the tensor's principal value of largest size. A coupling is the size of eQVzz/h, for the isotope's tabulated quadrupole moment Q (Stone, IAEA, INDC(NDS)-0833, 2021, and for Bi arXiv:2503.19488). A site's number counts its element's sites in the structure's order. The gradients are calculated with harder PAW data than usual, which can change the gradients at elements other than Bi by about a tenth.", "Spin–orbit coupling is left out, which can move the gradients at and beside Pb, Bi and Te. In our tests it moved some heavy elements' by next to nothing, and Bi's in Bi₂Se₃ by over half.", "The remaining notes are on the crystal's structure and ground state.", "Without spin–orbit coupling, the gap in r²SCAN+rVV10 of a compound of Pb, Bi or Po can be far wider than the real one, as it is in PbTe and Bi₂Te₃.", "With spin–orbit coupling a gap in r²SCAN+rVV10 is usually too narrow, so it needn't be nearer the real one than the gap without."], "caution": "The crystal's structure or ground state is in some doubt; see the notes after the results.", "structure": {"cell": {"a": 4.495, "c": 65.111}, "sites": [["Pb", "3a", 0, 0, 0], ["Pb", "6c", 0, 0, 0.2743], ["Bi", "6c", 0, 0, 0.4525], ["Te", "6c", 0, 0, 0.0884], ["Te", "6c", 0, 0, 0.1888], ["Te", "6c", 0, 0, 0.3628]], "relaxed_in": "r²SCAN+rVV10", "starting_structure": "a calculated one, made by putting other elements into a structure from the Materials Project or the Crystallography Open Database and relaxing it with the learned potential PET-OMat"}, "values": {"sites": {"Pb1": {"Vzz_1e21_V_per_m2": -0.35, "asymmetry": 0.0}, "Pb2": {"Vzz_1e21_V_per_m2": -0.36, "asymmetry": 0.0}, "Bi": {"Vzz_1e21_V_per_m2": 0.165, "asymmetry": 0.0, "Vzz_axis": "along c", "isotope": "209Bi", "quadrupole_coupling_size_MHz": 1.69, "highest_NQR_line_MHz": 0.281}, "Te1": {"Vzz_1e21_V_per_m2": 5.51, "asymmetry": 0.0}, "Te2": {"Vzz_1e21_V_per_m2": -8.89, "asymmetry": 0.0}, "Te3": {"Vzz_1e21_V_per_m2": 3.94, "asymmetry": 0.0}}}, "ground_state": {"method": "r²SCAN+rVV10", "program": "dft", "energy_above_hull_meV_per_atom": 4, "magnetic_order": "none"}, "notes_on_the_results": {"notes": ["By Löwdin's projections, Bi's p orbital along the axis of Vzz holds 0.86 electrons, and the two across it 0.87 each on average. These counts move charge from anions to cations, so they compare only between sites with like neighbours, and to about 0.03 electron. In our tests an imbalance of under 0.2 electron followed the gradient poorly.", "The remaining notes are on the crystal's structure and ground state.", "Learned potentials relaxed some other structures of this formula and put them higher, and DFT didn't calculate them, so one may still be lower."]}, "run_times": {"this_property": ["r²SCAN+rVV10 single point with electric field gradients (11 atoms, 169 k-points, 800 eV cutoff): 2.3 min on 4 vCPUs (Intel Xeon).", "r²SCAN+rVV10 single point (11 atoms, 169 k-points): 70 s on 4 vCPUs (Intel Xeon).", "Together these used 14 vCPU-minutes."]}}